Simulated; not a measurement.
{"formula": "Zr3SeCl7", "space_group": "P3m1", "property": "refractive index and optical absorption", "method": {"name": "r²SCAN+rVV10 by independent particles, moved to HSE06's gap, without excitons, local fields, phonons or spin–orbit coupling", "program": "dft", "known_error": "We have no test on magnets, and in our tests on 54 other crystals with direct gaps over 1.2 eV, it missed the refractive index measured below the gap by 3% on average."}, "notes": ["In a magnet one shift for all transitions is crude, and those within an ion's own shell, which colour many such crystals, are missing. Its magnetic order, with its orbitals, has less symmetry than the given structure, and so adds to any difference between polarisations. Domains, or warmth, would average that part out. Local fields would lower the index and the absorption most for light polarised perpendicular to its layers. In our tests on four layered semiconductors, that index less the one within the layers was 0.2 to 0.6 too high, so a large birefringence may be half the real one, and a small one many times too small or of the wrong sign.", "The onsets share the error of HSE06's gap. We have no test on such magnets, and in our tests on 44 magnetic insulators of 3d metals HSE06 missed the measured gap by 0.7 eV on average.", "The remaining notes are on the crystal's structure and ground state.", "Without a U, the gap in r²SCAN+rVV10 of a compound with moments on an open d shell can be several times too narrow.", "r²SCAN+rVV10 can choose the wrong magnetic order, or give one to a crystal that really has none."], "caution": "Some of these results are doubtful; see the notes after them.", "values": {"refractive_index_at_long_wavelengths": 2.34, "electronic_permittivity": 5.48, "refractive_index_at_589_nm": 2.33, "refractive_index_at_589_nm_by_polarisation": {"across c": 2.4, "along c": 2.19}, "birefringence_at_long_wavelengths": 0.42, "birefringence_at_589_nm": 0.278, "abbe_number": null, "onset_of_direct_absorption_at_1_per_μm_eV": 1.37, "onset_above_band_gap_eV": 0.11, "onset_of_direct_absorption_at_10_per_μm_eV": 1.68, "direct_absorption_at_589_nm_per_μm": 7.5, "efficiency_of_an_ideal_solar_cell_0.5_μm_thick_by_direct_absorption_percent": 25.5}, "structure": {"cell": {"a": 7.231, "c": 6.188}, "sites": [["Zr", "3d", 0.1503, 0.8497, 0], ["Se", "1a", 0, 0, 0.2941], ["Cl", "1b", "1/3", "2/3", 0.7649], ["Cl", "3d", 0.4973, 0.5027, 0.2202], ["Cl", "3d", 0.8324, 0.1676, 0.7501]], "relaxed_in": "r²SCAN+rVV10", "starting_structure": "a calculated one from the Alexandria database"}, "ground_state": {"method": "r²SCAN+rVV10", "program": "dft", "energy_above_hull_meV_per_atom": 3, "magnetic_order": "antiferromagnetic"}, "notes_on_the_results": {"notes": ["Every transition is moved up by 0.54 eV, which makes the least direct gap 1.37 eV, as in HSE06. The band gap in HSE06 is 1.25 eV, and without phonons nothing is absorbed between the two.", "The transition across r²SCAN+rVV10's least direct gap is weak: its Kane energy 2|p|²/m is 0.04 eV, as a mean over polarisations (0.06 across c and 0.00 along c). That is summed over the 2 transitions within about 0.03 eV of the lowest. No transition at that point up to 3.0 eV higher has a mean Kane energy of 1 eV.", "Some polarisation reaches 1 per μm at 1.37 eV, and at 2.02 eV all of them do, a spread of 0.65 eV. By axis, it is first reached at 1.37 eV across c and 2.02 eV along c. In between, the strongest absorption falls back to 0.01 per μm, at 1.57 eV.", "Up to 8 eV, the mean ε₂, smoothed by 0.1 eV, has peaks of 2.6 at 1.7 eV, 5.5 at 2.8 eV, 2.9 at 4.1 eV and 5.2 at 6.7 eV.", "Light of 589 nm lies above the direct gap, so the index there is the real part of a complex one, which we haven't tested and which can change fast with the wavelength. The mean index rises by 0.4409 from 656 to 486 nm, for an Abbe number of 3.0, which doesn't count, since the crystal absorbs at or near those wavelengths.", "Sunlight (AM1.5G) offers 37.5 mA/cm² above the band gap of 1.25 eV, of which a film 500 nm thick on a mirror, with no reflection at its front, absorbs 29.2 by direct transitions. With only the radiative loss of a perfect absorber with that gap, a film's efficiency would be 25.5%.", "The order of its spins splits polarisations that the given structure makes alike, so the spread of the onsets is unsure, and the birefringence may owe something to that order.", "The remaining notes are on the crystal's structure and ground state.", "In its magnetic order, a distortion shifts atoms by up to 0.01 Å, which is averaged out in the structure that is given."]}, "run_times": {"this_property": ["HSE06 single point with band energies (22 atoms, 18 k-points, bands at 6 k-points, spin-polarised): 71 s on 32 vCPUs (Intel Xeon).", "r²SCAN+rVV10 single point with independent-particle optics (22 atoms, 90 k-points, 45-point k-mesh for the optics, 233 bands, k·p interpolation between the k-points, spin-polarised): 94 s on 16 vCPUs (AMD EPYC).", "r²SCAN+rVV10 single point with independent-particle optics (22 atoms, 90 k-points, 1 k-point for the optics, 63 empty bands, spin-polarised): 1.8 min on 16 vCPUs (Intel Xeon).", "Together these used 92 vCPU-minutes."]}}